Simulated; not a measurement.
{"formula": "Ag2BeSiS4", "space_group": "I-4", "property": "surface energy and band edges", "of": {"face": "(0 0 1)", "terminations": ["half a plane of AgBe, with 2 S at 1.19 Å beneath it as cut", "half a plane of AgBe, with 2 S at 1.19 Å beneath it as cut"]}, "method": {"name": "r²SCAN on a slab, with HSE06 for the band edges that are marked so", "program": "dft", "known_error": "In our tests on ten faces, ionisation energies were on average 0.4 eV off in HSE06 and 0.8 in r²SCAN, and up to 1.1 and 1.7 too low (MgO), and seven faces' affinities 0.3 and 0.4 eV off on average, and up to 0.9 and 1.2; the surface energy is untested."}, "notes": ["The band edges are the crystal's own, and leave out the face's states in the gap, which either side may hold.", "The cut leaves half of one plane on each side, and a face that ends in a whole plane can have very different values.", "The cut breaks 6.3 Ag–S (2.55 Å) and 6.3 Be–S (2.12 Å) bonds per nm², for the two new faces together.", "The slab's two sides end in the same planes, but their atoms may lie differently, so its energy and stress are their means, and any pair of numbers has one for each.", "The slab is bare and stoichiometric. A learned potential (PET-OMat) chose its cut and starting positions, from which r²SCAN relaxed it, with its middle held. A reconstruction may have been missed.", "The remaining notes are on the crystal's structure and ground state.", "r²SCAN puts Cu's and Ag's filled d levels too high, so such a compound's gap is typically 0.6 to 1.1 eV too narrow, and can close."], "caution": "Some of these results are doubtful; see the notes after them.", "structure": {"cell": {"a": 5.63, "c": 9.646}, "sites": [["Ag", "2a", 0, 0, 0], ["Ag", "2c", 0, 0.5, 0.25], ["Be", "2b", 0, 0, 0.5], ["Si", "2d", 0, 0.5, 0.75], ["S", "8g", 0.1858, 0.25, 0.6232]], "relaxed_in": "r²SCAN", "starting_structure": "a calculated one from the Alexandria database", "slab": {"atoms": 80, "thickness_A": 24.1, "surface_cell": {"a": 5.63, "b": 11.26, "gamma": 90.0}}}, "values": {"mean_surface_energy_J_per_m2": 0.62, "ionisation_energy_eV": [6.43, 6.36], "electron_affinity_eV": [3.74, 3.67], "ionisation_energy_hse06_eV": [6.93, 6.86], "electron_affinity_hse06_eV": [3.55, 3.47], "filled_surface_states_above_valence_top_eV": 0.56, "mean_tensile_surface_stress_averaged_over_directions_N_per_m": -0.5, "outer_atoms_move_out_from_slab_middle_A": [{"Ag": -0.95, "Be": -1.99}, {"Ag": -0.93, "Be": -1.96}]}, "ground_state": {"method": "r²SCAN", "program": "dft", "energy_above_hull_meV_per_atom": 0, "magnetic_order": "none"}, "notes_on_the_results": {"notes": ["Relaxing forms new Be–S bonds of 2.08 Å in place of severed ones.", "It moves Be atoms by up to 2.2 Å, so the values are of a face that has rearranged, and may no longer end as it was cut."]}, "run_times": {"this_property": ["The learned potential PET-OMat, first guess at the structure, which DFT may not use (8 atoms): 10 s on 4 vCPUs (AMD EPYC).", "The learned potential PET-OMat, screening and relaxations of candidate slabs, 4 runs (at most 128 atoms): from 72 s (1 face) to 6.7 min (14 faces) on 16 vCPUs (AMD EPYC), summing to 11 min.", "r²SCAN single point, 20 runs: from 15 s (48 atoms, 6 k-points, cell with vacuum) to 5.9 min (80 atoms, 54 k-points, cell with vacuum) on 16 vCPUs (AMD EPYC), summing to 26 min.", "r²SCAN single point, 8 runs: from 8 s (8 atoms, 112 k-points) to 82 s (48 atoms, 4 k-points, cell with vacuum) on 4 vCPUs, summing to 3.5 min.", "r²SCAN relaxation in a fixed cell, 6 runs (cell with vacuum): from 28 s (32 atoms, 9 k-points, 5 steps) to 95 s (48 atoms, 9 k-points, 15 steps) on 16 vCPUs (AMD EPYC), summing to 6.0 min.", "r²SCAN single point with band energies, 3 runs (cell with vacuum): from 52 s (48 atoms, 12 k-points, bands at 20 k-points) to 2.6 min (80 atoms, 8 k-points, bands at 22 k-points) on 16 vCPUs (AMD EPYC), summing to 5.5 min.", "r²SCAN single point with band energies (8 atoms, 4×4×4 k-mesh, bands at 1 k-point): 11 s on 4 vCPUs (Intel Xeon).", "HSE06 single point with band energies (8 atoms, 4×4×4 k-mesh, bands at 1 k-point): 16 s on 16 vCPUs (Intel Xeon).", "HSE06 single point, 3 runs (cell with vacuum): from 2.8 min (32 atoms, 4 k-points) to 16 min (48 atoms, 6 k-points) on 16 vCPUs (AMD EPYC), summing to 33 min.", "Together these used 22 vCPU-hours.", "These runs were for 6 cuts of its faces together."]}}